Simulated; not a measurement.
{"subject": "Diffusion of one Ga adatom on Co(10-10)", "series": ["Adatoms on Co(10-10), in which the adatom changes", "Ga adatoms on metals' hcp (10-10) faces, in which the substrate's metal changes"], "substrate": "The cell has Co₆₄ and one adatom, in 10.06 × 8.18 Å at 90°, and is 23.1 Å high. It was cut from the hcp crystal (a = 2.516 Å in RPBE, and r²SCAN+rVV10's c/a of 1.626), with close-packed rows along x, and its lowest 24 atoms are held. In RPBE the slab's moments of over 0.3 μB are all parallel. The clean slab was relaxed in each semilocal method, also from one random shake, which found nothing lower by over 0.02 eV. No other reconstruction was tried, whatever the real face does.", "method": {"RPBE": "Plane-wave PAW in the DFT code, with a cutoff of 420 eV (the middle of a smooth one), 3 × 4 k-points shifted off Γ, Gaussian smearing of 0.15 eV extrapolated to zero, and a dipole correction. Spin is collinear, with a free moment. Each site and saddle is converged to 0.03 eV/Å on DFT's own forces, and each saddle's DFT curvature along its path is negative or nearly zero, unless a doubt says otherwise. Forces had an SCF tolerance of 1e-6 eV an atom, which is looser than the default. Each energy had the default, and the program's search for lower electronic states. In a magnetic slab that search keeps the order of the slab's moments.", "r²SCAN+rVV10": "Converged in the same way at its own lattice constant (-2.1%), with a cutoff of 510 eV. Its points began at RPBE's, and it had no search of its own for other sites or paths.", "search": "The learned potential PET-OMat-S v1.0.0, corrected to this case's 32 RPBE points, proposed the structures. From 8 unlike places it found 2 sites and traced 2 paths between sites, and 1 exchange with one surface atom, of which DFT followed the lowest if it came within about 0.6 eV of the hops. Every energy here is DFT's, but which sites a saddle joins, and the stability of each point in other directions, rest on that corrected potential.", "left_out": "The energies have no zero-point or thermal part, and no spin–orbit coupling. The cell is neutral, and the surface has no defects but those named."}, "known_errors": ["Against 87 measured barriers on flat faces, mostly of metals, r²SCAN+rVV10's median error is 26% (0.08 eV), more often too high than too low, which misses our mark of 20%. Between cases that share an adatom or a substrate and differ by over 0.1 eV, it has the right order in 169 of 186 pairs, with a mean error of 47% of the mean difference. The measurements have errors too, and those of different laboratories sometimes differ severalfold. On the 67 that all three have, the median errors are 25% in r²SCAN+rVV10, 26% in PBEsol and 19% in RPBE.", "Against 26 measured adsorption energies of metal atoms, nearly all on metals, r²SCAN+rVV10's median error is 26% (0.53 eV; always guessing the measured median gives 15%), and it binds too strongly in 21. That misses our mark of 10%.", "A harder search from other starts, begun on another potential, was made for 24 random cases of this sort. It changed none of 31 barriers by over 0.03 eV, and 2 more had a value in only one of the searches. Rearranged structures are only met by chance, and it met one over 0.1 eV below the usual search's lowest in 1 of those cases. In one its lowest site was 1.6 eV (20%) higher.", "In 15 random cases on flat metals, two more layers with a finer k-mesh and more vacuum changed barriers by a mean of 0.01 eV (2% of their mean size) and at most 0.03 eV, and adsorption energies by a mean of 0.04 eV (1% or less of their mean size) and at most 0.14 eV. In 1 case the larger cell gave no barrier. In one more the two cells' lowest sites were unlike structures, 2.8 eV apart.", "In 11 random cases on flat metals, a wider cell changed barriers by a mean of 0.01 eV (3% of their mean size) and at most 0.07 eV, and adsorption energies by a mean of 0.04 eV (1% of their mean size) and at most 0.11 eV. In one more the two cells' lowest sites were unlike structures, 1.1 eV apart."], "meanings": "An adsorption energy is from the clean slab and the free atom, and is negative where the atom binds. A barrier for hopping is the highest saddle on the lowest route that was found from the adatom's lowest site to a copy of it, less that site's energy. A structure counts as rearranged, and not as a site, if an atom of the slab has left its place, or if the adatom lies over 2 Å below where it would touch the slab from above (by covalent radii). In an exchange the adatom takes a surface atom's place, and that atom becomes the adatom. Its barrier also counts from the lowest site.", "energies_eV": {"barrier for hopping, in the easiest direction": {"RPBE": 0.183, "r²SCAN+rVV10": 0.169}, "barrier for hopping, in any other direction": {"RPBE": 0.584, "r²SCAN+rVV10": 0.749}, "barrier for exchange with a surface atom": {"RPBE": 1.129, "r²SCAN+rVV10": 1.016}, "adsorption energy": {"RPBE": -3.058, "r²SCAN+rVV10": -3.794}}, "rates_per_second": {"about": "At 25, 100, 250 and 400 °C, for crossing one copy of that saddle from the site that its barrier counts from, by transition-state theory with no tunnelling or recrossing. Every method takes RPBE's prefactors, which treat the adatom alone, on a held slab, as a quantum harmonic oscillator. The prefactors haven't been checked against measurements, and an error of 0.1 eV in a barrier changes a rate 49-fold at 25 °C and 5.6-fold at 400 °C.", "hopping, in the easiest direction": {"prefactor": "3.9e12, 3.8e12, 3.8e12, 3.8e12 (from vibrations of 2.0, 3.1 and 4.3 THz at the site, and 1.6 and 4.5 THz across the saddle)", "note": "The barrier is under 3 kT from 400 °C in r²SCAN+rVV10. The motion is then no longer by separate hops, and the rate is only a scale.", "RPBE": "3.1e9, 1.3e10, 6.6e10, 1.6e11", "r²SCAN+rVV10": "5.4e9, 2.0e10, 9.0e10, 2.1e11"}, "hopping, in any other direction": {"prefactor": "3.2e12, 3.2e12, 3.2e12, 3.2e12 (from vibrations of 2.0, 3.1 and 4.3 THz at the site, and 2.1 and 4.1 THz across the saddle)", "RPBE": "4.4e2, 4.2e4, 7.6e6, 1.4e8", "r²SCAN+rVV10": "7.1e-1, 2.5e2, 2.0e5, 7.9e6"}, "exchange with a surface atom": {"prefactor": "3.9e12, 3.8e12, 3.8e12, 3.8e12 (assumed to be that for hopping in the easiest direction, so these rates may be tenfold off or more)", "RPBE": "3.2e-7, 2.2e-3, 5.1e1, 1.4e4", "r²SCAN+rVV10": "2.6e-5, 7.3e-2, 6.3e2, 9.5e4"}}, "routes_in_RPBE": {"barrier for hopping, in the easiest direction": "The route runs along the close-packed rows. On the corrected potential the route has 1 move, of 2.5 Å, and advances by (2.5, 0.0) Å.", "barrier for hopping, in any other direction": "The route runs across the close-packed rows. On the corrected potential the route has 2 moves, of 2.3 and 2.6 Å, and advances by (0.0, -4.1) Å.", "barrier for exchange with a surface atom": "On the corrected potential the Co atom that is pushed out ends 4.3 Å from where the adatom was, across the close-packed rows."}, "sites_and_saddles_in_RPBE": {"lowest site": {"place": "a long bridge, in the trough", "nearest_neighbours_A": "1 Co at 2.50, 2 Co at 2.51, 1 Co at 2.52", "height_over_the_clean_slab's_outermost_atom_A": 1.49, "most_displaced_atom_of_the_slab": "Co, by 0.06 Å", "adatom's_Bader_charge_e": 0.18, "adatom's_Hirshfeld_moment_muB_along_the_top_layer's": -0.11, "change_in_the_work_function_eV": -0.09, "atoms_around_the_adatom_A": "Ga 0.00 0.00 0.00; Co -1.28 0.00 -2.15; Co 0.03 -2.05 -1.45; Co 0.03 2.05 -1.45; Co 1.33 0.00 -2.14; Co -2.48 -2.04 -1.48; Co -2.48 2.04 -1.48; Co 2.54 -2.04 -1.48; Co 2.54 2.04 -1.48"}, "saddle of the hop in the easiest direction": {"energy_over_the_lowest_site_eV": 0.183, "place": "a hollow of the trough", "nearest_neighbours_A": "1 Co at 2.36, 1 Co at 2.79, 1 Co at 2.80, 2 Co at 2.81", "height_over_the_clean_slab's_outermost_atom_A": 1.57, "most_displaced_atom_of_the_slab": "Co, by 0.17 Å", "adatom's_Bader_charge_e": 0.16, "adatom's_Hirshfeld_moment_muB_along_the_top_layer's": -0.16, "change_in_the_work_function_eV": -0.04, "adatom's_rough_share_of_the_motion_along_the_path": 0.94, "atoms_around_the_adatom_A": "Ga 0.00 0.00 0.00; Co 0.00 -0.01 -2.36; Co -1.23 2.00 -1.51; Co 1.24 2.00 -1.52; Co -1.23 -2.01 -1.52; Co 1.24 -2.01 -1.52; Co -2.50 -0.01 -2.17; Co 2.51 -0.01 -2.17; Co 0.00 2.06 -3.66"}, "saddle of the hop in another direction": {"energy_over_the_lowest_site_eV": 0.584, "place": "a short bridge, on a row", "nearest_neighbours_A": "1 Co at 2.44, 1 Co at 2.45", "height_over_the_clean_slab's_outermost_atom_A": 2.07, "most_displaced_atom_of_the_slab": "Co, by 0.03 Å", "adatom's_Bader_charge_e": 0.27, "adatom's_Hirshfeld_moment_muB_along_the_top_layer's": -0.11, "change_in_the_work_function_eV": -0.24, "adatom's_rough_share_of_the_motion_along_the_path": 0.97, "atoms_around_the_adatom_A": "Ga 0.00 0.00 0.00; Co 1.27 0.00 -2.08; Co -1.30 0.00 -2.08; Co -0.01 -2.04 -2.68; Co -0.01 2.04 -2.68; Co -0.01 0.00 -4.18; Co 2.50 -2.04 -2.69; Co 2.50 2.05 -2.69; Co -2.53 -2.04 -2.69; Co -2.53 2.05 -2.69"}, "saddle of the exchange": {"energy_over_the_lowest_site_eV": 1.129, "nearest_neighbours_A": "1 Co at 2.39, 2 Co at 2.42", "height_over_the_clean_slab's_outermost_atom_A": 1.2, "most_displaced_atom_of_the_slab": "Co, by 1.31 Å, with its neighbours 2 Co at 2.28, 1 Ga at 2.39, 2 Co at 2.69 Å", "adatom's_Bader_charge_e": 0.12, "adatom's_Hirshfeld_moment_muB_along_the_top_layer's": -0.09, "change_in_the_work_function_eV": -0.21, "adatom's_rough_share_of_the_motion_along_the_path": 0.34, "atoms_around_the_adatom_A": "Ga 0.00 0.00 0.00; Co 0.00 -2.37 -0.36; Co 1.32 0.76 -1.88; Co -1.32 0.76 -1.88; Co 2.37 -1.35 -1.12; Co -2.38 -1.35 -1.12; Co 0.00 2.73 -1.16; Co 1.24 -1.37 -3.23; Co -1.25 -1.37 -3.23; Co 2.52 2.74 -1.19; Co -2.53 2.74 -1.19; Co 0.00 0.67 -4.00; Co 1.31 -3.47 -1.87; Co -1.32 -3.47 -1.87"}, "end of the exchange": {"nearest_neighbours_A": "2 Co at 2.53, 2 Co at 2.55, 1 Co at 2.57, 2 Co at 2.67, 2 Co at 2.71", "height_over_the_clean_slab's_outermost_atom_A": 0.31, "most_displaced_atom_of_the_slab": "Co, by 2.62 Å, with its neighbours 1 Co at 2.28, 2 Co at 2.30, 1 Ga at 2.57 Å", "place": "in the place of the atom that it pushed out", "adatom's_Bader_charge_e": 0.1, "adatom's_Hirshfeld_moment_muB_along_the_top_layer's": -0.11, "change_in_the_work_function_eV": -0.32, "atoms_around_the_adatom_A": "Ga 0.00 0.00 0.00; Co -1.29 1.96 -0.93; Co 1.29 1.96 -0.93; Co 2.53 -0.07 -0.29; Co -2.53 -0.08 -0.29; Co 0.00 -2.38 0.96; Co 1.32 -2.13 -0.91; Co -1.32 -2.13 -0.91; Co -1.26 -0.10 -2.40; Co 1.26 -0.10 -2.40; Co 0.00 1.96 -3.11; Co 0.00 -2.13 -3.11; Co 0.00 3.91 -0.32"}}, "clean_surface": {"work_function_eV": {"RPBE": 4.54, "r²SCAN+rVV10": 4.82}, "top_layer's_d_band_centre_from_the_Fermi_level_eV": {"RPBE": {"Co": -1.37}}, "largest_Hirshfeld_moment_of_an_atom_muB": {"RPBE": 1.88, "r²SCAN+rVV10": 1.96}}, "free_atom": {"moment_muB": {"RPBE": 1.0, "r²SCAN+rVV10": 1.0}}, "run_times": ["r²SCAN+rVV10 relaxation of a bulk metal in the DFT code (2 atoms): 14 s on 8 vCPUs (AMD EPYC).", "r²SCAN+rVV10 relaxation of a clean slab (64 atoms): 392 s on 16 vCPUs (AMD EPYC).", "RPBE relaxation of a bulk metal in the DFT code (2 atoms): 13 s on 8 vCPUs (AMD EPYC).", "RPBE relaxation of a clean slab, 2 runs (64 atoms): 38 to 169 s each on 16 vCPUs (AMD EPYC).", "search for sites and paths on the learned potential PET-OMat-S v1.0.0 (65 atoms): 55 s on 8 vCPUs (Intel Xeon).", "RPBE single points that steer the search in the DFT code, 4 runs (65 atoms): 12 to 15 s each on one H100.", "search for sites and paths on the learned potential PET-OMat-S v1.0.0, corrected to the DFT points so far, 3 runs (65 atoms): 104 to 260 s each on 8 vCPUs (AMD EPYC).", "RPBE points that settle a minimum, and its search for lower states, in the DFT code, 3 runs (65 atoms): 25 to 72 s each on one H100.", "RPBE points that settle a saddle, and its search for lower states, in the DFT code, 3 runs (65 atoms): 29 to 52 s each on one H100.", "RPBE single point of a clean slab, with the search for lower states, in the DFT code (64 atoms): 175 s on 16 vCPUs (AMD EPYC).", "RPBE states of a free atom in the DFT code (1 atoms): 42 s on 8 vCPUs (AMD EPYC).", "RPBE single points for the adatom's vibrations in the DFT code, 3 runs (65 atoms): 23 to 37 s each on one H100.", "r²SCAN+rVV10 single point of a clean slab, with the search for lower states, in the DFT code (64 atoms): 408 s on 16 vCPUs (AMD EPYC).", "r²SCAN+rVV10 states of a free atom in the DFT code (1 atoms): 92 s on 8 vCPUs (AMD EPYC).", "r²SCAN+rVV10 points that settle a minimum, and its search for lower states, in the DFT code (65 atoms): 54 s on one H100.", "r²SCAN+rVV10 points that settle a saddle, and its search for lower states, in the DFT code, 3 runs (65 atoms): 41 to 64 s each on one H100."]}